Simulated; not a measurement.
{"formula": "C12H8S4", "space_group": "P-1", "property": "lattice thermal conductivity", "of": {"temperature_K": 600}, "method": {"name": "the phonons' Boltzmann equation with three-phonon, four-phonon and isotope scattering, and wave-like tunnelling between branches, on forces from r²SCAN+rVV10", "program": "The DFT code, phono3py 4.13 and FourPhonon 1.3, with our own scripts for the force constants", "known_error": "In our tests near 300 K, some in PBEsol, crystals that were too anharmonic for this method or had imaginary modes came out at 0.3 to 4 times the measured value."}, "notes": ["An element's sites are numbered in the order in which the structure lists them.", "Wavevectors q are in the reciprocal axes of the conventional cell.", "The remaining notes are on the crystal's structure and ground state.", "In a crystal of molecules, the gap in r²SCAN+rVV10 was typically 35 to 45% narrower than by G₀W₀ in our tests."], "caution": "Some of these results are doubtful; see the notes after them.", "values": {"conductivity_W_per_m_K": null}, "structure": {"cell": {"a": 6.984, "b": 7.218, "c": 7.171, "alpha": 113.6, "beta": 95.82, "gamma": 116.98}, "sites": [["C", "2i", 0.0437, 0.1347, 0.3277], ["C", "2i", 0.0969, 0.3129, 0.5354], ["C", "2i", 0.1967, 0.065, 0.282], ["C", "2i", 0.3021, 0.4222, 0.6993], ["C", "2i", 0.3997, 0.1696, 0.4447], ["C", "2i", 0.4541, 0.3468, 0.6548], ["H", "2i", 0.0211, 0.6315, 0.4257], ["H", "2i", 0.1183, 0.9521, 0.7972], ["H", "2i", 0.1569, 0.9258, 0.1209], ["H", "2i", 0.5183, 0.1135, 0.4101], ["S", "2i", 0.28, 0.5261, 0.1513], ["S", "2i", 0.3668, 0.6675, 0.9499]], "relaxed_in": "r²SCAN+rVV10", "starting_structure": "a measured one from the Crystallography Open Database"}, "ground_state": {"method": "r²SCAN+rVV10", "program": "dft", "energy_above_hull_meV_per_atom": 177, "magnetic_order": "none"}, "notes_on_the_results": {"notes": ["The conductivity isn't settled, since the calculation gives its phonons a mean width of 14.1% of their frequencies, which is too wide for the method, whose limit is 8%. That width may be the method's error, since the crystal has stiff bonds, with phonons up to 3182 cm⁻¹, and where such bonds swing, as in a molecular ion, this method can overstate four-phonon scattering. Without four-phonon scattering, whose calculated rates are unsure once they are so high, the mean width would be 2.7%. The fitted force constants give no imaginary phonon.", "Much of the heat would pass by tunnelling between modes, which this method overestimates in a crystal of weakly bound layers, chains or molecules. The solution itself came to 1.82 W/(m K), as a mean over directions. That and the figures below may be far off, and count as no values. In our tests, crystals that were too anharmonic mostly came out at 0.4 to 0.9 times their measured conductivities, but CuI at 4 times. The force constants were fitted to the forces in 142 randomly displaced supercells, with Born charges found by perturbation theory with r²SCAN.", "By direction, the solution came to 2.70 W/(m K) along a, 1.32 along b and 1.40 along c, and its principal values are 0.28, 2.14 and 3.05. The lowest lies 38° from b. The lowest isn't settled, since much of it is tunnelling between modes, which this method overestimates across weakly bound layers or chains. The middle principal value, 2.14, may be too high, since 87% of it is tunnelling between modes, which this method overestimates across weakly bound chains or molecules.", "The heat capacity is 2.38 MJ/(m³ K). In displacements as large as classical thermal motion's, the cubic forces are 17% of the harmonic ones. The strongest bonds set that figure, which says little of a loosely held atom. Over all the modes, most of which carry little heat, the phonons' widths are on average 14.1% of their frequencies, and would be 2.7% without four-phonon scattering. Four-phonon collisions make 38% of the scattering of those that carry the heat.", "Half of the heat is carried by phonons below 32 cm⁻¹, and nine tenths below 104, in a spectrum that reaches 3182 and whose widest gap runs from 1588 to 3154. Half is carried by free paths of over 3.9 nm, in modes that hold 0.59% of the heat capacity. Half is carried by phonons that are faster than 2.3 km/s, and half by those that live longer than 1.7 ps. These medians follow whichever modes still carry the heat, so more scattering can raise them.", "By frequency, in steps of 20 cm⁻¹ from zero, the shares of the heat are 15, 50, 18, 3, 3, 3 and 2%, with 5% above 140. By branch, counted from the lowest at each wavevector, the first 6 carry 27, 34, 22, 2, 1 and 2%, and the other 66 together 11%.", "These are the 8 modes with the largest shares of the heat on this mesh of 343 wavevectors, each with its number of equivalent wavevectors, its frequency, speed and lifetime, and their joint share: branch 2 at q = (1/7, 0, 0), ×2, 20 cm⁻¹, 2.7 km/s, 6.8 ps, 3.1%; branch 2 at q = (1/7, −1/7, 0), ×2, 14 cm⁻¹, 2.6 km/s, 6.9 ps, 2.9%; branch 3 at q = (1/7, 0, 0), ×2, 29 cm⁻¹, 3.6 km/s, 3.1 ps, 2.6%; branch 3 at q = (1/7, 0, −1/7), ×2, 32 cm⁻¹, 3.8 km/s, 3.0 ps, 2.6%; branch 3 at q = (0, 1/7, 0), ×2, 30 cm⁻¹, 3.8 km/s, 2.8 ps, 2.5%; branch 3 at q = (0, 0, 1/7), ×2, 32 cm⁻¹, 3.7 km/s, 2.6 ps, 2.2%; branch 3 at q = (1/7, −1/7, 0), ×2, 31 cm⁻¹, 3.9 km/s, 2.2 ps, 2.1%; branch 3 at q = (0, 1/7, −1/7), ×2, 29 cm⁻¹, 3.3 km/s, 2.8 ps, 1.9%. The modes nearest Γ also stand for the longer waves that the mesh misses, so their shares, and those of the lowest frequencies, depend on the mesh. The four-phonon rates are sampled at random, so the lifetime and share of a mode that is scattered mostly that way can be far off.", "It would be 17% higher without four-phonon scattering, the same with one isotope of each element, and the same by relaxation times, which treat every collision as resisting the flow. Tunnelling between modes gives 86% of it, or 1.6 W/(m K), which is left out of the shares of the heat above. Our own correction for the longest sound waves, which phono3py's mesh samples poorly, gives 2% of the conductivity. In grains of 100 nm, whose walls scatter every phonon, it is 1.81 W/(m K), or 99% as much. That includes 1.6 W/(m K) of tunnelling, which was calculated again with the walls' scattering added to the modes' widths. Of the heat in those grains, tunnelling aside, half is carried below 32 cm⁻¹ and nine tenths below 107, and the lowest three branches carry 81%. Tunnelling isn't calculated again for the mean values without four-phonon scattering and with one isotope of each element, but is held at 1.6 W/(m K).", "By the fitted force constants, the lowest optical mode at Γ is 53 cm⁻¹, moving the atoms mostly along a, with 67% of its kinetic energy on C (16% on C3 and 16% on C1) and 27% on S (14% on S2 and 13% on S1); and the lowest mode of the waves that double the cell, at q = (0, 1/2, 1/2), is 16 cm⁻¹, with 51% of its kinetic energy on C and 46% on S (23% on S2 and 23% on S1). Under 40 cm⁻¹ the fit can be off by tens of cm⁻¹, and can hide a weak instability. A mode can be low because its atoms are heavy, so these shares needn't show which atom is held most loosely.", "At 600 K its phonons are strongly damped. Heat then also shifts their frequencies, which is left out, and can change the value by a third or more. The widths and the four-phonon share may be too high, and the conductivity too low, since the crystal has stiff bonds, with phonons up to 3182 cm⁻¹, and where such bonds swing, as in a molecular ion, this method can overstate four-phonon scattering. Hydrogen's zero-point motion is large, and its effect on the force constants is left out. In our test, r²SCAN gave LiH 1.5 times its measured conductivity, and NaH 3 times a pressed pellet's.", "In its harmonic spectrum, by frozen waves, a mode at Γ or on the zone's boundary is too soft, beside the calculation's noise, to be sure of its frequency or that it's real."]}, "run_times": {"this_property": ["Drawing of randomly displaced supercells: 5 s on 4 vCPUs (AMD EPYC).", "r²SCAN+rVV10 single point, 146 runs: from 4 s (72 atoms, 12 k-points) to 26 s (120 atoms, 2×2×2 k-mesh) on 16 vCPUs, summing to 26 min.", "r²SCAN DFPT permittivity and Born charges with their ground state (24 atoms, 4×4×4 k-mesh, further k-points of its own for the field's response): 11 s on 16 vCPUs (AMD EPYC).", "phono3py and FourPhonon, phonon Boltzmann transport with three-phonon scattering and randomly sampled four-phonon processes, after a fit of force constants to given forces (24 atoms, 343 three-phonon q-points): 34 min on 16 vCPUs (AMD EPYC).", "Together these used 16 vCPU-hours."]}}